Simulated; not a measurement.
{"formula": "Hf3Pd5", "space_group": "P4/mmm", "property": "electric field gradients and quadrupole couplings", "method": {"name": "r²SCAN", "program": "our DFT code", "known_error": "In our tests on 74 crystals, 83 quadrupole couplings of various elements lay typically 10% from the measured ones, and within 25% four times in five, though small ones can be far off."}, "notes": ["The gradients are for atoms at rest. Vzz is the tensor's principal value of largest size. A coupling is the size of eQVzz/h, for the isotope's tabulated quadrupole moment Q (Stone, IAEA, INDC(NDS)-0833, 2021). A site's number counts its element's sites in the structure's order.", "Spin–orbit coupling is left out, which can move the gradients at and beside Hf. In our tests it moved some heavy elements' by next to nothing, and Bi's in Bi₂Se₃ by over half."], "caution": "Some of these results are doubtful; see the notes after them.", "structure": {"cell": {"a": 3.425, "c": 11.71}, "sites": [["Hf", "1a", 0, 0, 0], ["Hf", "2h", 0.5, 0.5, 0.3603], ["Pd", "1b", 0, 0, 0.5], ["Pd", "2g", 0, 0, 0.2528], ["Pd", "2h", 0.5, 0.5, 0.1204]], "relaxed_in": "r²SCAN", "starting_structure": "a calculated one, made by putting other elements into a structure from the Materials Project or the Crystallography Open Database and relaxing it with the learned potential PET-OMat"}, "values": {"sites": {"Hf1": {"Vzz_1e21_V_per_m2": 4.34, "asymmetry": 0.0, "Vzz_axis": "along c (towards a neighbouring Pd)", "isotope": "177Hf", "quadrupole_coupling_size_MHz": 354, "highest_NQR_line_MHz": 75.8}, "Hf2": {"Vzz_1e21_V_per_m2": 4.75, "asymmetry": 0.0, "Vzz_axis": "along c (towards a neighbouring Pd)", "isotope": "177Hf", "quadrupole_coupling_size_MHz": 387, "highest_NQR_line_MHz": 83.0}, "Pd1": {"Vzz_1e21_V_per_m2": -6.11, "asymmetry": 0.0, "isotope": "105Pd", "quadrupole_coupling_size_MHz": 97.5, "highest_NQR_line_MHz": 29.2}, "Pd2": {"Vzz_1e21_V_per_m2": -8.1, "asymmetry": 0.0, "isotope": "105Pd", "quadrupole_coupling_size_MHz": 129, "highest_NQR_line_MHz": 38.8}, "Pd3": {"Vzz_1e21_V_per_m2": -8.15, "asymmetry": 0.0, "isotope": "105Pd", "quadrupole_coupling_size_MHz": 130, "highest_NQR_line_MHz": 39.0}}}, "ground_state": {"method": "r²SCAN", "program": "our DFT code", "energy_above_hull_meV_per_atom": 0, "magnetic_order": "none"}, "notes_on_the_results": {"notes": ["The gradient at Pd1, Pd2 and Pd3 is what is left of large parts that cancel. In our repeats of gradients over 0.3 × 10²¹ V/m² that passed our other checks, our DFT code's and VASP's sizes differed by over a quarter at 3 of 36 sites of Pd and 12 of 55 of Pt.", "At Pd1, Pd2 and Pd3, a coarser mesh of k-points may change the gradient by up to a quarter, or by 0.04 × 10²¹ V/m² where it is small."]}, "run_times": {"this_property": ["Our DFT code, r²SCAN single point with electric field gradients (8 atoms, 2,890 k-points): 19 s on 16 vCPUs (AMD EPYC).", "Our DFT code, r²SCAN single point with electric field gradients (8 atoms, 1,352 k-points): 36 s on 4 vCPUs (AMD EPYC).", "Together these used 7.5 vCPU-minutes."]}}